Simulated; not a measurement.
{"formula": "Sc4Co2Ir", "space_group": "R-3m", "property": "magnetocrystalline anisotropy and orbital moments", "method": {"name": "r²SCAN with spin–orbit coupling, in the projected form, by second variation, summed by tetrahedra", "program": "dft", "known_error": "On 20 ferromagnetic metals in our tests, given their measured structures and orders, it had the measured easy direction for 16 and the anisotropy constant within a factor of two for 10, but another order can reverse its sign. r²SCAN has no unique form for spins that can tilt. On 60 random magnets with small cells, in the DFT code but with smearing, older PAW data and coarser k-meshes, the spin–orbit part in its multicollinear form, which we trust less, differed from the projected form's by a median of 21%, and had the other sign for 6. In the projected form, second variation came within 10% of self-consistent runs for 56 of the 58 of those that had both."}, "notes": ["With so heavy an element, second variation can be a third off a self-consistent result.", "The anisotropy is for 0 K, and includes the dipolar energy. We haven't tested the orbital moments against measurements.", "An element's sites are numbered as they come in the structure.", "The remaining notes are on the crystal's structure and ground state.", "r²SCAN puts the magnetic metals Cr, Fe and Co too low in energy beside many of their compounds, so one that has been made can seem unstable, most of all where that element is among its competing phases."], "caution": "The crystal's structure or ground state is in some doubt; see the notes after the results.", "structure": {"cell": {"a": 4.454, "c": 21.636}, "sites": [["Sc", "6c", 0, 0, 0.1269], ["Sc", "6c", 0, 0, 0.3785], ["Co", "6c", 0, 0, 0.2533], ["Ir", "3a", 0, 0, 0]], "relaxed_in": "r²SCAN", "starting_structure": "a calculated one from the Alexandria database"}, "values": {"anisotropy_constant_MJ_per_m3": 1.43, "anisotropy_energy_meV_per_magnetic_atom": 0.55, "easy_axis": "a", "hard_axis": "[0.50 1 −0.12]", "direction_is_clear_of_the_k_point_error": true, "orbital_moments_μB": {"spins along a": {"Sc2": 0.001, "Co": 0.048, "Ir": 0.011}, "spins along [0.50 1 0.26]": {"Sc2": -0.002, "Co": 0.049, "Ir": 0.012}}}, "ground_state": {"method": "r²SCAN", "program": "dft", "energy_above_hull_meV_per_atom": 138, "magnetic_order": "antiferromagnetic"}, "notes_on_the_results": {"notes": ["In the calculated order, spins are opposed in 2/3 of the Co–Co pairs at 4.31 Å and in 2/3 at 4.45 Å. The real crystal's pattern can be another.", "Spin–orbit coupling is added to the collinear state by second variation. In r²SCAN the spin moments within atomic spheres are Co ±1.08, Ir ±0.09 μB.", "The easiest direction is a. Spins along [0.50 1 0.26] cost 0.55 meV per magnetic atom more, and along [0.50 1 −0.12], the hardest, 6.31. The barrier between the first two is K = 1.43 MJ/m³, to within about 0.12 from the k-points and how they are summed. The order has less symmetry than the crystal, and this is for the domain whose spins are reversed by the shortest step along [110] and kept by that along a.", "In meV per magnetic atom, the energy along [0.50 1 0.26] less that along a is made of +0.46 from spin–orbit coupling in second variation with smearing, +0.09 from removing the smearing and +0.00 from the dipolar fields between the atoms (without a sample's shape). Half the change in each element's spin–orbit energy is Sc +0.01, Co +0.02, Ir +0.41. That splits what two elements cause together equally between them, and would add up to the first part if second order were exact.", "Orbital moments are means over a site's atoms, projected on orthogonalised (Löwdin) atomic orbitals, in second variation, and positive where parallel to the atom's spin.", "The dipolar part is summed over the spin density of the run without spin–orbit coupling. It leaves out each atom's field on itself, taking an atom to be all the points that lie nearest to it.", "In its projected form, r²SCAN sees the spin density only along the direction that is being tested, so a tilt of the spins away from that direction has no exchange field.", "The finest k-mesh has 4,050 points. The directions' energies are summed on it by tetrahedra, which have no smearing but converge more slowly with the k-mesh. The density, the spin and orbital moments and the elements' shares have a Gaussian smearing of 0.1 eV. The PAW data and the cutoff, of 627 eV, are the defaults of the DFT code.", "The remaining notes are on the crystal's structure and ground state.", "Only some starts reach its moments, and DFT often gives such a metal moments that the real one lacks, so this one's may not be real.", "In its magnetic order, a distortion strains the crystal by up to 0.6% and shifts atoms by up to 0.01 Å, which is averaged out in the structure that is given."]}, "run_times": {"this_property": ["r²SCAN single point (14 atoms, 150 k-points, spin-polarised): 58 s on 8 vCPUs (Intel Xeon).", "NumPy and SciPy, dipolar sum over the spin density: 8 s on 8 vCPUs (Intel Xeon).", "r²SCAN single point with force-theorem magnetic anisotropy, continued from the converged state, 2 runs (14 atoms, 150 k-points, spin-polarised): 45 min (1,200-point k-mesh for the non-self-consistent bands) and 69 min (4,050-point k-mesh for the non-self-consistent bands) on 8 vCPUs (Intel Xeon).", "Together these used 15 vCPU-hours."]}}